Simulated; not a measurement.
{"formula": "Na2GeIr2S6", "space_group": "C2/m", "property": "orbital make-up of the electronic states", "method": {"name": "r²SCAN, with Löwdin's projections of the states", "program": "our DFT code", "known_error": "In our tests on 61 crystals, our DFT code and VASP agreed within 0.05 eV on a centre and 1 point on a share nine times in ten, but another choice of orbitals often changes a share by 10 to 60% of itself, and typically moves a centre by 0.1 eV, or by 0.3 for an early metal's d and 0.7 for a metal's p."}, "notes": ["Our DFT code projects the states on free atoms' orbitals, made orthogonal by Löwdin's method, and our own script averages over energy, so counts and shares are approximate.", "A shell's centre is the mean energy of the middle 80% of its filled states, over all its element's atoms, and its marks are the means around their 10% and 90% points. Its count includes its share of the bonds, so a formally empty shell has one too.", "Energies are from the valence-band top, and states are counted down to −12 eV, or −17 for Ge 4s, Ge 4p and S 3p. A shell may have gaps between its marks, so its centre is a mean and needn't be a level. Weight in a distant band can pull a mark far out, and the centre too.", "The shares of the highest filled and the lowest empty state are means over any states that are degenerate with them. Those within 0.3 eV can differ, since a flatter band nearby can outweigh that state.", "The rest of the states lies in shells that aren't named, such as most elements' outer s, or in no orbital, as between the atoms. Most metals' empty p shells aren't projected on, so their neighbours' counts and shares take in part of that weight.", "These states are calculated without spin–orbit coupling, which would split Ir 5d.", "The remaining notes are on the crystal's structure and ground state.", "The gap in r²SCAN is typically 20 to 30% too narrow, by our tests."], "structure": {"cell": {"a": 6.151, "b": 10.737, "c": 6.833, "beta": 107.48}, "sites": [["Na", "4g", 0, 0.1651, 0], ["Ge", "2c", 0, 0, 0.5], ["Ir", "4h", 0, 0.3328, 0.5], ["S", "4i", 0.2766, 0, 0.3109], ["S", "8j", 0.2337, 0.1717, 0.6903]], "relaxed_in": "r²SCAN", "starting_structure": "a calculated one from the Alexandria database"}, "values": {"filled_shells": {"Ge 4s": {"electrons_per_atom": 1.4, "centre_eV": -8.37, "lower_mark_eV": -14.5, "upper_mark_eV": -2.2}, "Ge 4p": {"electrons_per_atom": 2.1, "centre_eV": null, "lower_mark_eV": null, "upper_mark_eV": -1.1}, "Ir 5d": {"electrons_per_atom": 7.5, "centre_eV": -2.34, "lower_mark_eV": -5.2, "upper_mark_eV": -0.3}, "S 3p": {"electrons_per_atom": 4.6, "centre_eV": -3.16, "lower_mark_eV": -5.8, "upper_mark_eV": -0.6}}, "shares_within_0.3_eV_of_the_valence_band_top_percent": {"Ir 5d": 51, "S 3p": 44, "Ge 4p": 2, "the rest": 3}, "shares_within_0.3_eV_of_the_conduction_band_bottom_percent": {"S 3p": 47, "Ir 5d": 21, "Ge 4s": 19, "Ge 4p": 1, "the rest": 13}, "shares_of_the_highest_filled_state_percent": {"S 3p": 58, "Ir 5d": 39, "the rest": 2}, "shares_of_the_lowest_empty_state_percent": {"S 3p": 49, "Ge 4s": 22, "Ir 5d": 14, "Ge 4p": 1, "the rest": 13}}, "ground_state": {"method": "r²SCAN", "program": "our DFT code", "energy_above_hull_meV_per_atom": 0, "magnetic_order": "none"}, "notes_on_the_results": {"notes": ["Part of Ge 4p lies far down, among the s bands, which pull its lower mark down to −13.4 eV, and can pull its centre too, which comes out at −6.37 eV, so neither is given as a value."]}, "run_times": {"this_property": ["Our DFT code, r²SCAN single point with density of states (11 atoms, 100 k-points, 1,089-point k-mesh for the density of states): 22 s on 16 vCPUs (AMD EPYC)."]}}